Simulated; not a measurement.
{"formula": "Al2Ge2O7", "space_group": "C2/c", "property": "barrier to an ion's migration", "of": {"ion": "Al", "charge": 3, "mechanism": "vacancy", "path": "the easiest"}, "method": {"name": "HSE06 in a supercell, on paths from nudged elastic bands in the learned potential PET-OMat", "program": "The DFT code, with UPET 0.3.1 and ASE 3.30 for the paths", "known_error": "In our tests on 21 barriers of charged defects in insulators, nearly all of them vacancies, HSE06 missed the measured one by 0.16 eV on average and was too low in 17, where r²SCAN missed by 0.13 eV; none of those had a charge of over 2, for which supercells err more."}, "notes": ["The barrier is the least energy, above the lowest form of one isolated vacancy, at which the hops that were found join into an endless path. The energy to make the vacancy, its binding to other defects, and zero-point motion are left out.", "The potential's own figures and the size corrections come from structures that the learned potential PET-OMat relaxed and DFT didn't. The potential was trained on PBE, and has no notion of charge.", "Each energy has its own size correction, for the strain between the defect and its periodic copies, which the potential finds in a cell of 264 atoms. By a sum over point charges, the charge's interaction with its copies makes the barrier too high by about 0.9 eV divided by the static permittivity, which wasn't calculated.", "HSE06 samples the supercell's whole zone with one special k-point.", "Within one search, any second potential only recalculates the energies, with no atom moved, and its figures aren't given here.", "The search follows a limited number of forms and hops, and can miss a lower path.", "Fixed settings of the search for hops, unless a run says otherwise: BFGS relaxes the defect's forms to 0.015 eV/Å or for 150 steps, whichever comes first. Each hop is first relaxed halfway along, in up to 5 of the roomiest ways past the atoms in between. Only hops that may bear on a barrier, and a few more, get a band, by one of those ways. Another way gets one only if its middle lies below that band's top, so a lower way can be missed. A band starts with 5 to 9 images between its ends, and has springs of 1 eV/Å² and the improved tangent. FIRE moves it to 0.3 eV/Å or for 25 steps, and then, with its top image climbing and looser limits for the others, to 0.04 eV/Å or for 80 steps. A band that passes a resting place is split there. A top image that hasn't settled is then moved on its own, by BFGS. A hop is given up if its ends relax to other places, if over 0.12 eV/Å is left on its top image, or if an atom jumps over 2.2 Å between images. In a larger cell BFGS relaxes each form and saddle to 0.01 eV/Å or for 110 steps, with a saddle kept from moving along its band. Any band still running 120 minutes into the search is stopped, and so is any relaxation at 180 minutes.", "Fixed settings of DFT's correction of a hop: it takes up to 10 quasi-Newton steps, which start from the potential's force constants and move no atom over 0.2 Å. They end once the next is predicted to change the energy by under 0.02 eV, or 0.06 after the last that is allowed, and that change is added. A saddle whose first forces reach 0.15 eV/Å (rms) is also tested by a step off it, if any step is left. HSE06 takes its own such steps after the semilocal functional's, from that one's geometry and force constants wherever it has settled the cell.", "The remaining notes are on the crystal's structure and ground state.", "The gap in r²SCAN is typically 20 to 30% too narrow, by our tests."], "structure": {"cell": {"a": 7.159, "b": 7.742, "c": 9.716, "beta": 110.5}, "sites": [["Al", "8f", 0.1706, 0.0769, 0.4788], ["Ge", "8f", 0.2406, 0.2518, 0.7945], ["O", "4e", 0, 0.6657, 0.25], ["O", "8f", 0.1008, 0.0831, 0.1026], ["O", "8f", 0.2111, 0.2723, 0.3714], ["O", "8f", 0.2135, 0.4314, 0.1016]], "relaxed_in": "r²SCAN", "starting_structure": "a measured one from the Crystallography Open Database"}, "values": {"barrier_eV": 1.73, "path_crosses_the_crystal": "along c", "hops_calculated_in_DFT": [{"between": "two Al sites", "length_Å": 4.26, "direction": "in the ac plane", "saddle_above_the_lowest_form_eV": 1.52}, {"between": "two Al sites", "length_Å": 2.87, "saddle_above_the_lowest_form_eV": 1.73}], "neighbours_of_the_moving_ion": {"at_the_limiting_saddle": "3 O at 1.63 to 1.71 Å", "nearest_other_atom_there": "O at 2.49 Å", "nearest_O_there_had_they_not_moved": "1.32 to 2.06 Å", "nearest_O_when_it_is_on_its_lattice_site": "5 at 1.74 to 1.92 Å"}, "size_correction_in_the_barrier_eV": -0.07, "by_the_learned_potential_alone": {"barrier_eV": 1.61, "energies_along_the_limiting_hop_without_size_correction_eV": [0.0, 0.13, 0.74, 1.06, 1.68, 0.31, 0.0], "limiting_hop_bows_by_Å": 0.6}}, "ground_state": {"method": "r²SCAN", "program": "dft", "energy_above_hull_meV_per_atom": 28, "magnetic_order": "none"}, "notes_on_the_results": {"notes": ["The supercell has 88 atoms and repeats every 9.8 Å, with the crystal's lattice held. The vacancy is made by removing Al³⁺, against a uniform background charge, so no polaron goes with it. A real vacancy may take a lower charge than that. The lattice is r²SCAN's, and HSE06's own could give another barrier. PET-MAD was tried first, but didn't reach the saddle of a hop that might decide the barrier. The potential has no notion of charge, so its own energies may be those of another charge.", "For comparison, r²SCAN by the DFT code puts the limiting saddle 1.77 eV above the same form of the vacancy, with the same correction for the cell's size, where HSE06 has 1.73.", "On the vacancy as r²SCAN had relaxed it, HSE06 found forces of 0.10 eV/Å (rms), and took 1 step, which moved atoms by up to 0.09 Å. On the saddle as r²SCAN had relaxed it, HSE06 found forces of 0.10 eV/Å (rms), and took 1 step, which moved atoms by up to 0.08 Å.", "Of 9 candidate hops, the potential has a finished band for 5. With no correction for the cell's size, it has the limiting hop's top at 1.68 eV. The lowest hops that this calculation left to the potential are one of 2.88 Å, with its top at 2.35 eV; one of 5.71 Å in the ac plane, at 3.15 eV; one of 5.27 Å along ⟨110⟩, at 3.15 eV. Those with no finished band include one of 4.74 Å, whose roughly relaxed middle lies at 2.28 eV.", "HSE06's barrier was sought only for the easiest path. In the semilocal functional, the easiest path takes 1.77 eV, and joining hops into one network in all three directions takes 1.94 eV, by a calculation that rests partly on structures which only the potential relaxed."]}, "run_times": {"this_property": ["HSE06 single point, 7 runs: from 7 s (22 atoms, 12 k-points) to 53 s (87 atoms, 1 k-point, charged cell) on 16 vCPUs (AMD EPYC), summing to 4.5 min.", "r²SCAN single point, 22 runs: from 7 s (22 atoms, 12 k-points) to 37 s (87 atoms, 1 k-point, charged cell) on 4 vCPUs (AMD EPYC), summing to 7.7 min.", "The learned potential PET-MAD, relaxations and nudged elastic bands for a vacancy's hops, then single points of the smaller cell in PET-OMat (87 atoms, at least 2 paths, minima and saddles relaxed again with 263 atoms): 26 min on 16 vCPUs (AMD EPYC).", "The learned potential PET-OMat, relaxations and nudged elastic bands for a vacancy's hops, then single points of the smaller cell in PET-MAD (87 atoms, at least 5 paths, minima and saddles relaxed again with 263 atoms): 11 min on 16 vCPUs (Intel Xeon).", "The learned potential PET-OMat, finite-difference Hessian to precondition DFT's steps, 3 runs (87 atoms): 76 to 81 s each on 4 vCPUs (AMD EPYC), summing to 3.9 min.", "Together these used 12 vCPU-hours."]}}